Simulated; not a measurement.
{"formula": "Pt2TiS6", "space_group": "C2/m", "property": "Bader charges", "method": {"name": "r²SCAN+rVV10, with Bader's analysis of the density", "program": "our DFT code", "known_error": "In our tests on over 100 crystals, our DFT code's and VASP's mean charges of an element differed by 0.01 e in the median, and by about 0.3 e at most, in perchlorates, where our DFT code's match a calculation with all the electrons."}, "notes": ["Sites are numbered by element in the order of the structure's list, and are given only where an element's atoms differ by 0.05 e or more.", "A Bader charge is not an oxidation state: in a salt it's usually smaller, and in an alloy it also counts how the atoms share the space.", "Our own script averages the atoms' charges, and gives any maximum of the density on a bond between two like atoms of a non-metal or metalloid to those atoms.", "The values leave out spin–orbit coupling."], "caution": "The crystal's structure or ground state is in some doubt; see the notes after the results.", "structure": {"cell": {"a": 11.653, "b": 3.495, "c": 9.791, "beta": 116.66}, "sites": [["Pt", "4i", 0.3363, 0, 0.6705], ["Ti", "2a", 0, 0, 0], ["S", "4i", 0.0065, 0, 0.2525], ["S", "4i", 0.3187, 0, 0.4195], ["S", "4i", 0.3371, 0, 0.9175]], "relaxed_in": "r²SCAN+rVV10", "starting_structure": "a calculated one from the Alexandria database"}, "values": {"mean_charges_e": {"Pt": 0.52, "Ti": 1.89, "S": -0.49}, "charges_of_unlike_sites_e": {"S1": -0.51, "S2": -0.21, "S3": -0.75}, "mean_basin_volumes_Å3": {"Pt": 15.5, "Ti": 8.7, "S": 23.1}}, "ground_state": {"method": "r²SCAN+rVV10", "program": "our DFT code", "energy_above_hull_meV_per_atom": 49, "magnetic_order": "none"}, "notes_on_the_results": {"notes": ["The remaining notes are on the crystal's structure and ground state.", "At its size, the gap in r²SCAN+rVV10 is typically 20 to 40% too narrow, by our tests, and can be under half the real one."]}, "run_times": {"this_property": ["Our DFT code, r²SCAN+rVV10 single point with Bader charges (9 atoms, 225 k-points): 23 s on 4 vCPUs (AMD EPYC)."]}}